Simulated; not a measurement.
{"formula": "CuAlTe2", "space_group": "I-42d", "property": "point defect", "of": {"defect": "Te vacancy"}, "method": {"name": "r²SCAN+rVV10 supercell at one k-point, searched from several starting structures in PBEsol, corrected for its size, and set against HSE06's band edges", "program": "VASP 6.6.1, with our DFT code for the band edges and the permittivity, and pydefect 0.10.1 for the correction", "known_error": "Seven anion vacancies' levels were 0.6 eV from measured ones on average; formation energies were 0.5 eV off for Schottky and Frenkel pairs, nearly all in halides, and a like calculation of neutral oxygen vacancies was 0.8 eV off."}, "notes": ["Charges from +2 to −4 were calculated, in a supercell of 48 atoms whose images lie 11.2 Å apart. There, at one mean-value k-point, away from Γ, VASP relaxed 22 defect structures with PBEsol, and then, with r²SCAN+rVV10, the best at each charge that the defect held. A relaxation stops, often at its first step in the second functional, once it is predicted to gain under 4 meV more in the first or 8 meV in the second, and that gain is counted. One that runs out of steps may have up to 50 meV left. The size correction (after Kumagai and Oba) uses a static permittivity of 9.9 to 10.3 by axis.", "The remaining notes are on the crystal's structure and ground state.", "r²SCAN+rVV10 puts Cu's and Ag's filled d levels too high, so such a compound's gap is typically 0.6 to 1.1 eV too narrow, and can close.", "With spin–orbit coupling a gap in r²SCAN+rVV10 is usually too narrow, so it needn't be nearer the real one than the gap without."], "caution": "Some of these results are doubtful; see the notes after them.", "values": {"host_band_gap_eV": 2.26, "stable_charges": [2, 0, -1, -2], "further_charges_may_be_stable": true, "transition_levels": [{"charges": "+2/0", "above_valence_band_eV": 0.08, "below_conduction_band_eV": 2.18}, {"charges": "0/-1", "above_valence_band_eV": 1.06, "below_conduction_band_eV": 1.2}, {"charges": "-1/-2", "above_valence_band_eV": 1.3, "below_conduction_band_eV": 0.97}], "formation_energy_with_fermi_level_at_valence_band_top_eV": {"+2": 2.51, "+1": 3.15, "0": 2.67, "-1": 3.73, "-2": 5.02, "-3": 7.45, "-4": 10.12}, "formation_energy_with_fermi_level_in_mid_gap_eV": 2.6, "growth_for_these_energies": {"favours_the_defect": "most", "chemical_potentials_from_elements_at_0_K_eV": {"Te": -0.45}, "in_equilibrium_with": ["solid CuAl₅Te₈ (structure by analogy)", "solid Cu₃Al from the Materials Project"]}, "opposite_growth": {"chemical_potentials_from_elements_at_0_K_eV": {"Te": 0.0}, "in_equilibrium_with": ["elemental Te"], "adds_to_formation_energy_eV": 0.45}, "unpaired_electrons": {"+2": 0, "0": 0, "-1": 1, "-2": 0}, "capture_of_a_carrier": {"charge_before": 0, "captures": "electron", "zero_phonon_line_eV": 1.2, "relaxation_energy_eV": 0.88, "mean_phonon_energy_meV": null, "huang_rhys_factor": null, "classical_barrier_to_nonradiative_capture_eV": null, "emission_peak_if_radiative_eV": null, "emission_width_at_300_K_eV": null}}, "structure": {"cell": {"a": 6.014, "c": 11.955}, "sites": [["Cu", "4a", 0, 0, 0], ["Al", "4b", 0, 0, 0.5], ["Te", "8d", 0.2408, 0.25, 0.125]], "relaxed_in": "r²SCAN+rVV10", "starting_structure": "a calculated one from the Materials Project"}, "ground_state": {"method": "r²SCAN+rVV10", "program": "our DFT code", "energy_above_hull_meV_per_atom": 0, "magnetic_order": "none"}, "notes_on_the_results": {"notes": ["Aligned by the mean electrostatic potential, HSE06's valence-band top lies 0.48 eV below r²SCAN+rVV10's, and its conduction-band bottom 0.07 eV above r²SCAN+rVV10's, whose gap is 1.71 eV with the supercell's settings. These values leave out spin–orbit coupling, which narrows the ground state's gap by 0.16 eV. Unless it is said below, a deep level stays put while those edges move, so its depth changes by that edge's shift.", "The level (+2/0) takes more than one electron at once (negative U), and there the charge +1 lies 0.56 eV higher.", "At a charge of +2, its 2 nearest Cu (at first 2.57 Å away) move about 0.6 Å outwards, and its 2 nearest Al (at first 2.63 Å away) move about 0.8 Å outwards. At a charge of 0, its 2 nearest Cu (at first 2.57 Å away) move about 0.55 Å outwards, and its 2 nearest Al (at first 2.63 Å away) move about 0.55 Å inwards. At a charge of −1, with one unpaired electron and 41% of the atoms' spin on two Cu and one Al, one Cu atom nearby moves 1.9 Å towards the site, and then has 2 Al at 2.42 to 2.50 Å and 1 Cu at 2.43 Å, while one other Cu atom moves 0.9 Å towards the site. At a charge of −2, one Cu atom nearby moves 2.5 Å, into the empty site, and then has 2 Al at 2.30 to 2.39 Å and 1 Cu at 2.35 Å, while one other Cu atom moves 1.3 Å.", "At a charge of −4 it or the atoms near it can rearrange, but the best such structure that was found misses being stable by 0.58 eV where it comes nearest: one Cu atom nearby moves 1.8 Å towards the site, and then has 1 Cu at 2.39 Å, 2 Al at 2.42 Å and 1 Te at 2.67 Å, while one other Cu atom moves 1.7 Å towards the site.", "At a charge of 0 the defect can capture an electron from the conduction-band bottom, which frees 1.20 eV. The atoms then rearrange, by 25.7 amu^½ Å in mass-weighted distance, and give 0.88 eV to phonons, so the emission peaks at 0.32 eV. Of that relaxation, 0.05 eV is the correction for the cell's size, mostly for the ions' polarisation beyond it. The motion and its forces are only those within the cell. An atom moves by 1.5 Å or more, so that distance is too long if a like site lies nearer. By the forces that set off that motion, the phonons' mean energy is 10 meV, and so the Huang–Rhys factor is 86. That makes the band 0.22 eV wide at half its height in the cold, and 0.50 eV at 300 K. The two states' parabolas cross 0.03 eV up, which is the classical barrier to capture without light. Any error in HSE06's gap passes into these energies. One pair of parabolas doesn't describe so long a move, so the phonons' energy, the Huang–Rhys factor and the barrier can't be trusted. By these energies so much of what the capture frees goes to phonons that it would hardly give light, so its peak and width are only for information. In our tests in GaN, this method's emission peaks were 0.15 to 0.9 eV too low.", "That near the valence-band top, and at so high a charge, (+2/0) may not lie in the gap at all, given the error of the correction for the cell's size.", "With the Fermi level at the conduction-band bottom, Al on Te's site and a distant vacancy of Al together cost 0.7 eV less, so there this vacancy may turn into such a pair.", "The size correction reaches 3.4 eV, so the energy at a charge of −3 and −4 is less sure. The level (+2/0) lies inside r²SCAN's own valence band, and would leave the gap if it moved with that edge to HSE06's. The depth of the level (−1/−2) is nearly all the valence-band top's move to HSE06's and the size correction, so it may in truth be shallow. The charge −1 is stable by only 0.12 eV, which is within this method's error, so it may not be stable at all. At a charge of −2 it has in effect become Cu on Te's site beside a vacancy of Cu. No barrier to that change was calculated, so a plain vacancy may persist, with other levels. Only the nearest neighbours are listed, so longer bonds may be left out."]}, "run_times": {"this_property": ["Our DFT code, r²SCAN single point, 2 runs (8 atoms): 8 s (75 k-points) and 12 s (200 k-points) on 4 vCPUs (AMD EPYC).", "Our DFT code, r²SCAN single point with band energies, 3 runs (8 atoms): from 6 s (5×5×5 k-mesh, bands at 4 k-points) to 10 s (75 k-points, bands at 49 k-points) on 4 vCPUs (AMD EPYC), summing to 23 s.", "Our DFT code, HSE06 single point with band energies (8 atoms, 75 k-points, bands at 4 k-points): 73 s on 16 vCPUs (AMD EPYC).", "Our DFT code, r²SCAN DFPT Γ-point phonons, permittivity and Born charges with their ground state (8 atoms, 75 k-points, 7×7×7 k-mesh for the density and further k-points of its own for the field's response): 46 s on 16 vCPUs (AMD EPYC).", "pydefect, finite-size charge corrections, 26 runs: 2 to 4 s each on 4 vCPUs, summing to 64 s.", "Its runs, timed or not, include those on the perfect crystal, and any on an element, but not those behind its hull of competing phases."]}}